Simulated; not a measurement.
{"material": "amorphous Nb₅₁Ti₂₇La₂₂ oxide", "family": "optical oxide films and glasses", "design": {"base": "Nb", "second": "Ti", "second_percent": 27, "third": "La", "third_percent": 22, "fourth": null, "fourth_percent": 0}, "nominal_atomic_percent": {"La": 7.0, "Nb": 16.22, "O": 68.2, "Ti": 8.59}, "method": "One cell of this glass, which learned potentials quenched from the melt and DFT then relaxed. One cell's values scatter about the glass's. Springs kept the hot anions from pairing. So fast a quench leaves more disorder than a real glass has, and the composition may really crystallise or unmix. VASP then calculated the cells in r²SCAN+rVV10 at one k-point, without spin. A cell counts as relaxed if no force is over 0.15 eV/Å. A learned potential proposes how the ions follow a strain or a field, and directions in which it slides are pinned. That can leave one cell's modulus a fifth too high. The moduli are Voigt's averages, an upper bound. Neighbours are counted within 1.32 times the cation's usual distance to its three nearest anions, and their means are over the cations. The mean bond length averages each kind of bond's median. The formation energy is from the elements' crystals and molecules, whose runs had their own cutoff and k-meshes, with no correction. The electrons' responses are plain r²SCAN's. The spectrum is of independent electrons on a finer mesh, with the empty bands raised by HSE06's shift. Tauc's line is fitted where α is 30,000 to 200,000 per cm, and no gap is given where it ends well below the cells' lowest transitions. The index is at 633 nm, from ε∞ in a finite field, with that spectrum's dispersion.", "check_against_measurements": {"summary": "Against measurements on dense films and bulk glasses of oxides and oxynitrides, this method's mean error, and its root-mean-square error in a change, were: density 1% low and 5% (45 cases); Young's modulus 18% low and 21% (29 cases); index 1% high and 3% (34 cases); dielectric constant κ 3% low and 37% (76 cases); Tauc gap 13% low and 23% (31 cases, and 1 with no value). Over amorphous materials of all sorts, they were 1% high and 2% for 50 bond lengths, and 1% high and 13% for 53 coordination numbers. No formation energy or thermal conductivity was compared.", "properties": {"density": {"bar": "met", "least_change_taken_as_resolved": "12%"}, "Young's modulus": {"bar": "missed, with an error in a change of 21% (23% among films), against a bar of 11% and 64% for predicting no change", "least_change_taken_as_resolved": "26%"}, "refractive index": {"bar": "missed, with an error in a change of 4.1% among films, against a bar of 3.5% and 19% for predicting no change", "least_change_taken_as_resolved": "7%"}, "dielectric constant κ": {"bar": "missed, with an error in a change of 37% (45% among films), against a bar of 15% and 90% for predicting no change", "least_change_taken_as_resolved": "57%"}, "Tauc gap": {"bar": "missed, with an error in a change of 23%, against a bar of 9% and 39% for predicting no change", "least_change_taken_as_resolved": "26%"}, "mean bond length": {"bar": "missed, with an error in a change of 2.7% among films, against a bar of 2% and 22% for predicting no change", "least_change_taken_as_resolved": "4%"}, "mean coordination number": {"bar": "missed, with an error in a change of 13% (15% among films), against a bar of 10% and 69% for predicting no change", "least_change_taken_as_resolved": "17%"}}}, "atoms_in_the_cell": {"La": 8, "Nb": 16, "O": 68, "Ti": 8}, "density_g_per_cm3": 5.071, "youngs_modulus_gpa": 85.734, "mean_coordination": 6.188, "mean_bond_length_angstrom": 2.143, "formation_energy_ev_per_atom": -3.23, "bulk_modulus_gpa": 65.389, "shear_modulus_gpa": 33.451, "failures": [], "structure_from_the_learned_potential": {"cubic_cell_side_angstrom": 11.096, "positions_angstrom": {"La": [[6.05, 5.43, 9.322], [2.953, 2.301, 9.586], [8.871, 7.351, 0.224], [9.633, 5.397, 7.081], [2.747, 0.237, 1.884], [1.889, 7.412, 4.4], [7.82, 1.923, 3.131], [2.998, 8.799, 9.349]], "Nb": [[5.181, 0.316, 7.98], [4.468, 7.022, 1.247], [9.052, 2.093, 6.595], [6.115, 4.488, 5.951], [1.227, 3.952, 4.908], [5.012, 10.241, 4.29], [9.504, 5.616, 3.335], [10.558, 8.983, 7.392], [6.844, 7.06, 4.119], [0.67, 3.174, 1.334], [10.445, 9.888, 2.84], [5.972, 2.322, 11.013], [1.227, 5.739, 10.045], [5.808, 10.253, 0.508], [7.489, 9.352, 8.484], [4.422, 3.767, 2.955]], "O": [[10.252, 7.356, 8.092], [0.641, 9.894, 8.639], [9.249, 9.541, 4.222], [6.264, 10.421, 9.621], [10.001, 9.438, 0.96], [1.595, 4.544, 0.527], [3.643, 11.027, 8.968], [3.604, 0.441, 4.055], [11.049, 5.633, 4.559], [4.631, 0.819, 0.293], [1.754, 6.828, 8.564], [0.904, 1.748, 8.838], [2.792, 6.976, 0.014], [8.664, 9.109, 6.798], [8.736, 3.99, 3.31], [7.168, 7.633, 8.945], [9.416, 0.416, 2.151], [4.778, 3.671, 10.726], [7.442, 9.376, 0.711], [0.855, 10.806, 3.21], [1.997, 2.3, 5.404], [10.122, 3.257, 0.518], [4.605, 8.875, 0.13], [0.292, 8.152, 2.664], [4.064, 8.808, 5.028], [10.108, 5.778, 1.634], [3.058, 6.973, 6.291], [1.445, 4.81, 6.643], [5.964, 6.558, 0.279], [1.454, 1.682, 0.551], [10.294, 3.228, 5.92], [7.545, 3.284, 10.717], [5.151, 9.271, 7.653], [4.091, 5.293, 1.912], [6.698, 8.871, 4.789], [8.413, 6.236, 5.037], [7.282, 4.987, 7.33], [4.375, 6.872, 8.342], [9.728, 0.87, 10.43], [0.458, 8.674, 5.935], [1.834, 9.604, 0.346], [9.026, 3.059, 8.302], [5.466, 7.44, 2.835], [7.406, 2.903, 5.858], [6.683, 0.168, 4.322], [3.09, 2.697, 2.42], [2.653, 4.816, 4.175], [8.945, 0.84, 5.09], [8.985, 9.619, 9.507], [2.873, 7.952, 2.333], [5.817, 1.773, 9.154], [5.824, 2.879, 2.045], [7.109, 10.991, 7.164], [9.918, 0.495, 7.46], [7.185, 0.795, 0.838], [2.729, 4.615, 9.165], [0.415, 3.265, 3.199], [6.034, 5.095, 4.087], [3.972, 1.928, 7.385], [8.561, 5.445, 9.852], [10.95, 4.716, 9.366], [8.121, 6.991, 2.67], [4.816, 2.996, 4.82], [4.768, 0.137, 6.068], [5.933, 6.656, 5.956], [0.274, 7.178, 10.904], [4.611, 4.572, 7.051], [5.073, 10.219, 2.369]], "Ti": [[1.454, 8.059, 1.085], [10.866, 0.472, 9.016], [8.859, 10.885, 0.473], [9.219, 3.798, 10.031], [3.726, 1.71, 5.588], [7.978, 10.354, 5.392], [4.704, 7.777, 6.669], [2.91, 5.576, 7.576]]}}, "structure_relaxed_by_dft": {"cubic_cell_side_angstrom": 11.004, "positions_angstrom": {"La": [[5.989, 5.349, 9.17], [2.969, 2.301, 9.568], [8.75, 7.285, 0.062], [9.675, 5.417, 7.082], [2.699, 0.131, 1.881], [1.824, 7.406, 4.39], [7.869, 1.941, 3.08], [2.899, 8.764, 9.298]], "Nb": [[5.235, 0.432, 7.939], [4.446, 7.012, 1.245], [8.891, 1.987, 6.579], [6.108, 4.434, 5.89], [1.118, 3.856, 4.881], [4.968, 10.214, 4.265], [9.456, 5.657, 3.202], [10.447, 9.054, 7.399], [6.829, 7.024, 4.096], [0.72, 3.037, 1.334], [10.293, 9.713, 2.828], [5.921, 2.387, 0.057], [1.287, 5.647, 9.947], [5.769, 10.209, 0.488], [7.356, 9.228, 8.371], [4.252, 3.741, 2.943]], "O": [[10.084, 7.44, 8.145], [0.672, 9.865, 8.686], [9.096, 9.343, 4.201], [6.225, 10.409, 9.567], [9.943, 9.302, 0.913], [1.631, 4.391, 0.454], [3.677, 10.924, 8.848], [3.53, 0.479, 4.052], [10.985, 5.589, 4.441], [4.568, 0.876, 0.309], [1.697, 6.781, 8.386], [0.933, 1.862, 8.673], [2.735, 6.889, 0.0], [8.522, 9.022, 6.759], [8.617, 4.068, 3.336], [7.106, 7.53, 8.95], [9.396, 0.348, 2.125], [4.729, 3.715, 10.68], [7.352, 9.288, 0.76], [0.884, 10.438, 3.273], [1.907, 2.246, 5.457], [10.074, 3.161, 0.555], [4.523, 8.827, 0.15], [0.131, 7.895, 2.632], [3.923, 8.861, 5.115], [9.932, 5.642, 1.454], [3.312, 6.63, 5.942], [1.345, 4.842, 6.563], [5.892, 6.48, 0.253], [1.377, 1.512, 0.493], [10.131, 3.174, 5.917], [7.507, 3.313, 10.769], [5.398, 9.252, 7.54], [4.017, 5.277, 1.933], [6.537, 8.83, 4.835], [8.412, 6.317, 4.964], [7.355, 4.873, 7.216], [4.271, 6.959, 8.193], [9.672, 0.895, 10.341], [0.478, 8.643, 5.991], [1.747, 9.493, 0.347], [8.947, 2.822, 8.332], [5.395, 7.468, 2.811], [7.297, 2.766, 5.783], [6.658, 0.186, 4.21], [2.962, 2.658, 2.284], [2.587, 4.628, 4.103], [8.963, 0.789, 5.023], [8.774, 9.589, 9.532], [2.764, 7.895, 2.317], [5.805, 1.867, 9.12], [5.749, 2.852, 2.098], [7.205, 0.118, 7.099], [9.934, 0.308, 7.383], [7.153, 0.792, 0.837], [2.786, 4.614, 9.028], [0.349, 3.099, 3.191], [5.975, 5.145, 4.061], [3.953, 1.982, 7.37], [8.507, 5.329, 9.628], [10.896, 4.627, 9.279], [8.036, 6.987, 2.582], [4.721, 3.024, 4.79], [4.827, 0.238, 6.021], [6.014, 6.618, 5.992], [0.256, 7.071, 10.747], [4.695, 4.545, 7.069], [4.981, 10.17, 2.356]], "Ti": [[1.334, 7.947, 1.073], [10.851, 0.564, 8.953], [8.807, 10.746, 0.402], [9.169, 3.697, 9.968], [3.662, 1.723, 5.588], [7.903, 10.289, 5.345], [4.751, 7.759, 6.528], [2.859, 5.614, 7.436]]}}, "run_times": ["melt and quench on the learned potential PET-MAD-S 1.6 (with VASP's single points, to correct its pressure), 6 runs (98 to 104 atoms): 8,110 to 8,867 s each on 4 vCPUs (AMD EPYC).", "r²SCAN+rVV10 relaxation in VASP, 6 runs (98 to 104 atoms): 389 to 2,774 s each on 16 vCPUs (AMD EPYC, Intel Xeon).", "r²SCAN response to a field in VASP, 4 runs (98 to 104 atoms): 3,684 to 5,912 s each on 16 vCPUs (AMD EPYC, Intel Xeon).", "r²SCAN response to a field in VASP (again, by damped steps, as the Born charges had missed their sum rule), 4 runs (98 to 104 atoms): 3,145 to 7,199 s each on 16 vCPUs (AMD EPYC, Intel Xeon).", "r²SCAN+rVV10 force constants in VASP, 4 runs (98 to 104 atoms): 823 to 1,535 s each on 16 vCPUs (AMD EPYC, Intel Xeon).", "r²SCAN+rVV10 elastic constants in VASP, 5 runs (98 to 104 atoms): 1,203 to 3,418 s each on 16 vCPUs (AMD EPYC, Intel Xeon).", "HSE06 levels in VASP, 4 runs (98 to 104 atoms): 333 to 599 s each on 16 vCPUs (AMD EPYC, Intel Xeon).", "r²SCAN optical spectrum in VASP, 4 runs (98 to 104 atoms): 897 to 1,058 s each on 16 vCPUs (AMD EPYC, Intel Xeon).", "r²SCAN+rVV10 elastic constants in VASP, with no result: 1,438 s on 16 vCPUs (Intel Xeon)."]}